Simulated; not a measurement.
{"property": "binding energies and charge levels of a defect pair", "host": "SiGe, ordered as zinc blende (the real alloy is random)", "formula": "SiGe", "space_group": "F-43m", "defect": "Sn on a site of Ge next to a vacancy of Si", "symbol": "Sn_Ge–v_Si", "method": "The defects' values and the gaps are calculated by DFT, and not measured. The main ones are the hybrid HSE06's, with r²SCAN's beside them where those were obtained. The program is the DFT code (and for some runs version 0.2.0), a plane-wave PAW code, at 420 eV, with one mean-value k-point in each supercell. In every functional the cell is held at r²SCAN's lattice, and the host's sites and the distances between them are r²SCAN's. At each charge r²SCAN relaxed many starts in the small cell (sites, bonds made or broken, spins and random moves), and the best of those in the main cell. HSE06 then relaxed the best few at the charges that might be stable, with further starts where a carrier might settle on one atom. In the main cell the lowest states' energies add r²SCAN's change from that k-point to a 2×2×2 mesh. Charged cells have Kumagai and Oba's correction (Phys. Rev. B 89, 195205), by our own code, with the static permittivity. Band edges are the perfect crystal's in the same functional, a hybrid's from a coarse mesh plus r²SCAN's change to a fine one, and they aren't shifted to the measured gap. As a check of the size, r²SCAN's lowest structures were relaxed again in the large cell. There is no spin–orbit coupling, dispersion term or vibrational energy. Each run's spin is collinear and fixed. Open shells with no net spin were tried only on dangling bonds in a covalent crystal, or where some moments had turned over by themselves. Holes on separate anions were mostly tried only with parallel spins, so their net spin is undecided.", "known_error": "Against 60 measured levels of pairs, most of them in Si and none a deep one in an oxide, this method's HSE06 missed by 0.09 eV on average and by at most 0.42, so close levels or spins may be in the wrong order, and 14 of the 60 came out metastable or at or beyond a band's edge. Against 18 measured binding energies HSE06 missed by 0.21 eV on average and by at most 0.74, nearly always binding too strongly. Other functionals' values weren't checked against measurements. Levels in wide-gap oxides and nitrides are probably less sure, since they move with the share of exact exchange. The large cell moved about 95% of r²SCAN's levels and bindings by 0.09 eV or less, though it tends to move a layered host's further. Searching 61 defects again, with three times the random moves, found a lower state in HSE06 for 5 of them, by 0.2 to 0.5 eV, and at 7 of 183 stable charges.", "definitions": "The two parts are nearest neighbours of their kinds of site, and an interstitial lies beside its partner or on an atom beside it. A binding energy is the separate parts' energy less the pair's, so it's positive where they attract. At a fixed charge the parts share it in the cheapest way that their counted states allow, which may leave a hole (h⁺) or an electron (e⁻) to the crystal. At a given Fermi level each has its own stable charge, and electrons come and go at that level. A neutral defect is the lowest of its neutral state and its charged ones with their carriers given to the crystal, at the band's edge or self-trapped. Each charge has the lowest sites, shape and spin that were found for it, so a level may join states on unlike sites. Levels are thermodynamic. Stable charges, structures and unlabelled values are HSE06's. A level at or just beyond an edge is of a localised state, and may lie inside the real gap, above all where HSE06's is too narrow. Another functional's values are for the same charges, from its own valence band, and may lie outside its own gap. They're left out where no such state was obtained in it, or its lowest isn't counted. A state isn't counted if a carrier has over 30% of its weight spread on the far half of the atoms, so shallow, hydrogen-like levels are missing, and such a donor or acceptor shows as charged across the gap. Nor is one in which the host breaks down at an extreme charge, by joining its anions with more holes than the parts bring or by further atoms leaving their sites, though most that have a milder charge's shape do count, as do most pairs with v_O at +2. Such states weren't searched in full. A state's energy is its cell's less the perfect cell's, with its electrons exchanged at the valence band's top and no reservoir for its atoms. Its nearest atoms are in Å from its middle. An atom's moment is the spin in its share of the cell, which can be a neighbour's dangling bond's. A small v is a vacancy.", "notes_with_values_in_HSE06_unless_they_name_another_method": ["Some of these results are doubtful; see the notes after them."], "band_gap_eV": {"HSE06": 1.1, "r2SCAN": 0.77}, "binding_energies": {"at_fixed_charge": [{"reaction": "Sn_Ge(0) + v_Si(+1) → Sn_Ge–v_Si(+1)", "binding_eV": {"HSE06": 0.87, "r2SCAN": 0.89, "r2SCAN_in_the_large_cell": 0.88}}, {"reaction": "Sn_Ge(0) + v_Si(0) → Sn_Ge–v_Si(0)", "binding_eV": {"HSE06": 0.9, "r2SCAN": 0.92, "r2SCAN_in_the_large_cell": 0.89}}, {"reaction": "Sn_Ge(0) + v_Si(-1) → Sn_Ge–v_Si(-1)", "binding_eV": {"HSE06": 0.85, "r2SCAN": 0.9, "r2SCAN_in_the_large_cell": 0.9}}, {"reaction": "Sn_Ge(0) + v_Si(-2) → Sn_Ge–v_Si(-2)", "binding_eV": {"HSE06": 1.05, "r2SCAN": 1.04, "r2SCAN_in_the_large_cell": 1.04}}], "by_fermi_level_in_HSE06": [{"fermi_level": "the valence band's top", "reaction": "Sn_Ge(0) + v_Si(+1) → Sn_Ge–v_Si(+1)", "binding_eV": {"HSE06": 0.87}}, {"fermi_level": "mid-gap", "reaction": "Sn_Ge(0) + v_Si(-1) → Sn_Ge–v_Si(-1)", "binding_eV": {"HSE06": 0.85}}, {"fermi_level": "the conduction band's bottom", "reaction": "Sn_Ge(0) + v_Si(-3) → Sn_Ge–v_Si(-2) + e⁻", "binding_eV": {"HSE06": 1.0}}], "between_neutral_defects_in_HSE06": {"binding_eV": {"HSE06": 0.9}, "with_their_carriers_in_the_crystal": []}}, "stable_charges_in_HSE06": [1, 0, -1, -2], "charge_transition_levels": [{"transition": "(+1/0)", "above_valence_band_eV": {"HSE06": 0.1, "r2SCAN": 0.01, "r2SCAN_in_the_large_cell": 0.06}, "below_conduction_band_in_HSE06_eV": 0.99}, {"transition": "(0/-1)", "above_valence_band_eV": {"HSE06": 0.42, "r2SCAN": 0.25, "r2SCAN_in_the_large_cell": 0.22}, "below_conduction_band_in_HSE06_eV": 0.67}, {"transition": "(-1/-2)", "above_valence_band_eV": {"HSE06": 0.65, "r2SCAN": 0.51, "r2SCAN_in_the_large_cell": 0.49}, "below_conduction_band_in_HSE06_eV": 0.44}], "parts_alone": {"Sn_Ge": {"stable_charges_in_HSE06": [0], "charge_transition_levels": []}, "v_Si": {"stable_charges_in_HSE06": [1, 0, -1, -2, -3], "charge_transition_levels": [{"transition": "(+1/0)", "above_valence_band_eV": {"HSE06": 0.14, "r2SCAN": 0.04, "r2SCAN_in_the_large_cell": 0.07}, "below_conduction_band_in_HSE06_eV": 0.96}, {"transition": "(0/-1)", "above_valence_band_eV": {"HSE06": 0.37, "r2SCAN": 0.22, "r2SCAN_in_the_large_cell": 0.24}, "below_conduction_band_in_HSE06_eV": 0.73}, {"transition": "(-1/-2)", "above_valence_band_eV": {"HSE06": 0.86, "r2SCAN": 0.65, "r2SCAN_in_the_large_cell": 0.63}, "below_conduction_band_in_HSE06_eV": 0.24}, {"transition": "(-2/-3)", "above_valence_band_eV": {"HSE06": 1.04, "r2SCAN": 0.86, "r2SCAN_in_the_large_cell": 0.86}, "below_conduction_band_in_HSE06_eV": 0.06}], "levels_at_or_just_beyond_an_edge_in_HSE06": [{"transition": "(+2/+1)", "above_valence_band_eV": {"HSE06": -0.06, "r2SCAN": -0.26, "r2SCAN_in_the_large_cell": -0.21}, "below_conduction_band_in_HSE06_eV": 1.16}]}}, "states": [{"method": "HSE06, with r²SCAN's change to the finer mesh in its energy", "charge": 2, "stable_for_fermi_levels_eV": null, "net_spin_μB": 0, "structure": "One Sn lies 0.87 Å from a 4-fold site of Ge, with 3 Si at 2.73 Å and 3 Ge at 3.19 Å. A 4-fold site of Si is empty, 1.53 Å from the Sn.", "energy_eV": {"HSE06": -1093.006}, "of_which_Kumagai_Oba_correction_eV": 0.22}, {"method": "HSE06, with r²SCAN's change to the finer mesh in its energy", "charge": 1, "stable_for_fermi_levels_eV": [0.0, 0.1], "net_spin_μB": 1, "structure": "One Sn lies 0.78 Å from a 4-fold site of Ge, with 3 Si at 2.67 to 2.71 Å and 3 Ge at 3.20 to 3.26 Å. A 4-fold site of Si is empty, 1.62 Å from the Sn. Its largest moments, in μB, are 0.39 on Ge.", "energy_eV": {"HSE06": -1093.163}, "of_which_Kumagai_Oba_correction_eV": 0.037, "nearest_atoms": ["Sn -0.48 0.48 0.45", "Ge 1.80 -1.80 0.97", "Ge 1.78 0.96 -1.77", "Ge -0.96 -1.78 -1.78", "Si -2.24 2.24 -0.52", "Si 0.55 2.22 2.25", "Si -2.22 -0.56 2.25"]}, {"method": "HSE06, with r²SCAN's change to the finer mesh in its energy", "charge": 0, "stable_for_fermi_levels_eV": [0.1, 0.42], "net_spin_μB": 2, "structure": "One Sn lies 0.80 Å from a 4-fold site of Ge, with 3 Si at 2.68 to 2.70 Å and 3 Ge at 3.13 to 3.22 Å. A 4-fold site of Si is empty, 1.60 Å from the Sn. Its largest moments, in μB, are 0.37 on Ge, 0.27 on Ge and 0.26 on Ge.", "energy_eV": {"HSE06": -1093.061}, "of_which_Kumagai_Oba_correction_eV": 0, "nearest_atoms": ["Sn -0.47 0.47 0.45", "Ge -0.95 -1.74 -1.71", "Ge 1.74 0.95 -1.71", "Ge 1.78 -1.78 0.97", "Si -2.23 2.23 -0.53", "Si -2.22 -0.55 2.23", "Si 0.55 2.22 2.23"], "next_state_found": {"method": "HSE06, with r²SCAN's change to the finer mesh in its energy", "higher_by_eV": {"HSE06": 0.07}, "net_spin_μB": 0, "structure": "One Sn lies 0.91 Å from a 4-fold site of Ge, with 3 Si at 2.73 Å and 3 Ge at 2.95 to 3.12 Å. A 4-fold site of Si is empty, 1.49 Å from the Sn."}}, {"method": "HSE06, with r²SCAN's change to the finer mesh in its energy", "charge": -1, "stable_for_fermi_levels_eV": [0.42, 0.65], "net_spin_μB": 1, "structure": "One Sn lies 0.95 Å from a 4-fold site of Ge, with 3 Si at 2.73 to 2.74 Å and 3 Ge at 2.94 to 3.02 Å. A 4-fold site of Si is empty, 1.45 Å from the Sn. Its largest moments, in μB, are 0.20 on Ge and 0.19 on Ge.", "energy_eV": {"HSE06": -1092.638}, "of_which_Kumagai_Oba_correction_eV": 0.122, "nearest_atoms": ["Sn -0.42 0.42 0.42", "Ge 1.63 -1.63 0.98", "Ge 1.65 1.01 -1.69", "Ge -1.01 -1.65 -1.70", "Si -2.24 2.24 -0.48", "Si 0.50 2.24 2.25", "Si -2.24 -0.50 2.25"], "next_state_found": {"method": "HSE06", "higher_by_eV": {"HSE06": 0.37}, "net_spin_μB": 3, "structure": "One Sn lies 0.65 Å from a 4-fold site of Ge, with 3 Si at 2.65 Å and 3 Ge at 3.26 to 3.27 Å. A 4-fold site of Si is empty, 1.75 Å from the Sn. Its largest moments, in μB, are 0.37 on Ge, 0.37 on Ge, 0.37 on Ge, 0.21 on Sn, 0.10 on Si and 0.10 on Si."}}, {"method": "HSE06, with r²SCAN's change to the finer mesh in its energy", "charge": -2, "stable_for_fermi_levels_eV": [0.65, 1.1], "net_spin_μB": 0, "structure": "One Sn lies between the sites, with 3 Si at 2.74 Å and 3 Ge at 2.91 to 2.93 Å. A 4-fold site of Si is empty, 1.40 Å from the Sn. A 4-fold site of Ge is empty, 1.00 Å from the Sn. The two empty sites are 2.40 Å apart.", "energy_eV": {"HSE06": -1091.986}, "of_which_Kumagai_Oba_correction_eV": 0.405, "nearest_atoms": ["Sn -0.08 -0.07 -0.08", "Ge 1.95 -0.66 1.95", "Ge -0.69 1.93 1.95", "Ge 1.95 1.93 -0.69", "Si -1.91 -1.90 0.81", "Si 0.81 -1.91 -1.91", "Si -1.92 0.79 -1.91"], "next_state_found": {"method": "HSE06", "higher_by_eV": {"HSE06": 0.46}, "net_spin_μB": 2, "structure": "One Sn lies 0.64 Å from a 4-fold site of Ge, with 3 Si at 2.64 Å and 3 Ge at 3.13 to 3.23 Å. A 4-fold site of Si is empty, 1.76 Å from the Sn. Its largest moments, in μB, are 0.30 on Ge, 0.28 on Ge and 0.21 on Sn."}}, {"method": "HSE06, with r²SCAN's change to the finer mesh in its energy", "charge": -3, "stable_for_fermi_levels_eV": null, "net_spin_μB": 1, "structure": "One Sn lies 0.80 Å from a 4-fold site of Ge, with 3 Si at 2.68 Å and 3 Ge at 3.01 to 3.03 Å. A 4-fold site of Si is empty, 1.60 Å from the Sn. Its largest moments, in μB, are 0.17 on Sn.", "energy_eV": {"HSE06": -1090.532}, "of_which_Kumagai_Oba_correction_eV": 0.857}], "search": {"charges_tried": [-4, -3, -2, -1, 0, 1, 2, 3, 4], "r2SCAN_relaxations_in_the_small_cell": 345, "r2SCAN_relaxations_in_the_main_cell": 43, "HSE06_relaxations": 19}, "host_crystal": {"lattice": "relaxed in r²SCAN", "primitive_cell_Å": ["2.7725 -2.7725 0.0000", "-2.7725 0.0000 -2.7724", "2.7725 2.7725 0.0000"], "atoms_Å": ["Ge 2.7725 2.7725 0.0000", "Si 1.3863 -1.3863 -1.3862"], "static_permittivity_in_r2SCAN_xx_yy_zz": [13.0, 13.0, 13.0], "supercells": {"small": {"atoms": 64, "nearest_image_Å": 11.1}, "main": {"atoms": 216, "nearest_image_Å": 16.6, "matrix": [[3, 6, 3], [3, 0, 3], [3, 0, -3]], "k_point": [0.23, -0.23, -0.25]}, "large": {"atoms": 512, "nearest_image_Å": 22.2}}}, "notes_on_the_results": {"notes_with_values_in_HSE06_unless_they_name_another_method": ["Sn_Ge–v_Si(0) has another spin within 0.1 eV, so its spin is undecided.", "Sn_Ge(0) is metastable: in r²SCAN the same atoms are 0.19 eV lower as another defect, which isn't counted and wasn't itself searched. There: One Si lies on a 4-fold site of Ge, with 3 Si at 2.35 Å and 1 Sn at 2.54 Å. One Sn lies on a 4-fold site of Si, with 1 Si at 2.54 Å and 3 Ge at 2.58 Å. Those two atoms are 2.54 Å apart.", "v_Si(0) has another spin within 0.1 eV, so its spin is undecided.", "v_Si(-2) has another spin within 0.1 eV, so its spin is undecided."]}, "run_times": ["search of many r²SCAN relaxations, four at a time, in the small cell, 13 runs (63 to 64 atoms): 776 to 1,921 s each on 16 vCPUs (AMD EPYC, Intel Xeon).", "r²SCAN relaxation, in the main cell, 44 runs: 5 to 12 s each on one H100.", "HSE06 band edges, in the primitive cell (2 atoms): 12 s on 32 vCPUs (AMD EPYC).", "r²SCAN band edges, in the primitive cell, 2 runs (2 atoms): 7 to 19 s each on 32 vCPUs (AMD EPYC).", "HSE06 relaxation, in the main cell, 20 runs: 10 to 66 s each on one H100.", "r²SCAN relaxation, in the main cell: 148 s on 16 vCPUs (AMD EPYC).", "r²SCAN single point, in the main cell on 2×2×2 k-points, 22 runs: 7 to 14 s each on one H100.", "r²SCAN single point, in the main cell, 8 runs: 4 to 6 s each on one H100.", "r²SCAN relaxation, in the large cell, 6 runs: 13 to 33 s each on one H100."]}